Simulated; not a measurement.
{"formula": "BaAg2VS4", "space_group": "I222", "property": "surface energy and work function", "of": {"face": "(0 1 0)", "termination": "2 S, with BaAg2V at 1.33 Å beneath it as cut"}, "method": {"name": "r²SCAN on a slab", "program": "dft"}, "notes": ["The cut breaks 7.5 Ag–S (2.82 Å) and 7.5 Ba–S (3.30 Å) bonds per nm², for the two new faces together.", "The slab is bare and stoichiometric. A learned potential (PET-OMat) chose its cut and starting positions, from which r²SCAN relaxed it.", "The remaining notes are on the crystal's structure and ground state.", "Without a U, r²SCAN can turn an insulating sulfide or selenide with moments into a metal, as r²SCAN did GaV₄S₈ in our tests, though most such metals had no gap in HSE06 either.", "r²SCAN can give a metal moments that are too large, or that the real one lacks, and can choose the wrong order."], "caution": "Some of these results are doubtful; see the notes after them.", "values": {"surface_energy_J_per_m2": null, "work_function_eV": null}, "structure": {"cell": {"a": 6.6, "b": 7.079, "c": 8.091}, "sites": [["Ag", "4i", 0, 0, 0.3161], ["Ba", "2b", 0.5, 0, 0], ["V", "2d", 0, 0.5, 0], ["S", "8k", 0.1855, 0.3121, 0.8397]], "relaxed_in": "r²SCAN", "starting_structure": "a calculated one from the Alexandria database", "slab": {"atoms": 24, "thickness_A": 10.6, "surface_cell": {"a": 6.6, "b": 8.09, "gamma": 90.0}}}, "ground_state": {"method": "r²SCAN", "program": "dft", "energy_above_hull_meV_per_atom": 26, "magnetic_order": "ferromagnetic", "kind_of_order_is_decided_in_this_method": false}, "notes_on_the_results": {"notes": ["The slab, or the cell that it's set against, may not have kept the crystal's state of spins and orbitals. So its figures are unreliable, and none is given as a value.", "The remaining notes are on the crystal's structure and ground state.", "The magnetic order is undecided, since the lowest states are too close to rank with confidence."], "on_the_method": {"known_error": "None applies, since it gives no value."}}, "run_times": {"this_property": ["The learned potential PET-OMat, first guess at the structure, which DFT may not use (8 atoms): 12 s on 4 vCPUs (AMD EPYC).", "The learned potential PET-OMat, screening and relaxations of candidate slabs, 3 runs (at most 96 atoms): from 33 s (1 face) to 5.8 min (12 faces) on 16 vCPUs, summing to 7.1 min.", "r²SCAN relaxation in a fixed cell, 3 runs (spin-polarised, cell with vacuum): from 98 s (24 atoms, 30 k-points, 6 steps) to 4.5 min (32 atoms, 24 k-points, 7 steps) on 16 vCPUs (Intel Xeon), summing to 9.8 min.", "r²SCAN single point, 6 runs (spin-polarised): from 91 s (24 atoms, 63 k-points, cell with vacuum) to 3.5 min (32 atoms, 54 k-points, cell with vacuum) on 16 vCPUs (Intel Xeon), summing to 15 min.", "Together these used 8.5 vCPU-hours.", "These runs were for 3 cuts of its faces together."]}}